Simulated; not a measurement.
{"formula": "InSnSe3", "space_group": "P-1", "property": "plasma frequency and Fermi velocity", "method": {"name": "r²SCAN+rVV10", "program": "The DFT code and BoltzTraP2 26.3.1", "known_error": "In our tests on 28 metals, its plasma frequencies missed the measured ones by 13% in the median and were mostly too high, most of all in the magnets Fe and FeSn, at 1.7 and 2.6 times the measured."}, "notes": ["BoltzTraP2 interpolated the bands from 422 irreducible k-points. The sums over the Fermi surface are at 300 K, without spin–orbit coupling. The plasma frequency is Drude's, unscreened. All electrons are taken to have one mean free path λ, which isn't calculated. Correlations that make electrons heavier are left out."], "structure": {"cell": {"a": 6.112, "b": 6.904, "c": 7.627, "alpha": 106.95, "beta": 90.55, "gamma": 115.24}, "sites": [["In", "2i", 0.2579, 0.1628, 0.4046], ["Sn", "2i", 0.4007, 0.174, 0.9069], ["Se", "2i", 0.1736, 0.8483, 0.069], ["Se", "2i", 0.188, 0.8536, 0.5748], ["Se", "2i", 0.5093, 0.4976, 0.2616]], "relaxed_in": "r²SCAN+rVV10", "starting_structure": "a calculated one from the Alexandria database"}, "values": {"plasma_frequency_eV": 2.32, "rms_fermi_velocity_1e5_m_per_s": 4.86, "resistivity_times_mean_free_path_1e-16_ohm_m2": 46.7, "lowest_plasma_frequency_eV": 1.36, "highest_plasma_frequency_eV": 3.48, "resistivity_times_mean_free_path_along_best_axis_1e-16_ohm_m2": 21.6, "resistivity_times_mean_free_path_along_worst_axis_1e-16_ohm_m2": 121}, "ground_state": {"method": "r²SCAN+rVV10", "program": "dft", "energy_above_hull_meV_per_atom": 65, "magnetic_order": "none"}, "notes_on_the_results": {"notes": ["The plasma frequency is 3.48 eV at 2° from c, 1.48 at 12° from [1−10] and 1.36 at 21° from [110], with a root mean square of 2.32. On their own k-mesh, these sums have 0.24 states per eV and atom at the Fermi level.", "The resistivity times λ is 21.6 × 10⁻¹⁶ Ω m² at 2° from c, 103 at 9° from [1−10] and 121 at 19° from [110], with a harmonic mean of 46.7."]}, "run_times": {"this_property": ["r²SCAN+rVV10 single point with band energies, 3 runs (10 atoms, 192 k-points): from 28 s (bands at 320 k-points) to 31 s (bands at 141 k-points) on 16 vCPUs (AMD EPYC), summing to 89 s.", "BoltzTraP2, band interpolation and Boltzmann transport, 2 runs (10 atoms, 2 bands): 3 s (141 irreducible k-points) and 3 s (422 irreducible k-points) on 4 vCPUs (Intel Xeon).", "Together these used 24 vCPU-minutes."]}}